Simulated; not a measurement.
{"formula": "In8As7P", "space_group": "F-43m", "property": "band gap", "method": {"name": "HSE06, without phonons or spin–orbit coupling, but for the values that name the coupling", "program": "dft"}, "notes": ["Whether the gap is direct is left open, since the calculated cell is nearly 8 copies of a smaller one, whose bands it folds together.", "The change that spin–orbit coupling makes to the gap is from HSE06 made self-consistent with it.", "In our tests on 16 gaps under 4 eV, HSE06 with the coupling was 0.2 eV narrower than measured on average, and it can be 1 eV narrower in an ionic crystal."], "structure": {"cell": {"a": 12.114}, "sites": [["In", "16e", 0.1251, 0.1251, 0.1251], ["In", "16e", 0.6228, 0.6228, 0.6228], ["As", "4a", 0, 0, 0], ["As", "24g", 0.5004, 0.25, 0.25], ["P", "4b", 0.5, 0.5, 0.5]], "relaxed_in": "r²SCAN+rVV10", "starting_structure": "an ordered model of a disordered alloy, made by putting other elements into a structure from the Materials Project or the Crystallography Open Database and relaxing it with the learned potential PET-OMat"}, "values": {"band_gap_eV": 0.53, "gap_type": null, "least_direct_gap_eV": null, "band_gap_with_spin_orbit_eV": 0.42}, "ground_state": {"method": "r²SCAN+rVV10", "program": "dft", "energy_above_hull_meV_per_atom": 2, "band_gap_eV": 0.23, "magnetic_order": "none"}, "notes_on_the_results": {"on_the_method": {"known_error": "In our tests on 27 semiconductors to which it gave under 1 eV, HSE06 missed the measured gap by 0.2 eV on average."}}, "run_times": {"this_property": ["HSE06 single point, 2 runs (16 atoms): 17 s (16 k-points) and 41 s (4×4×4 k-mesh) on 16 vCPUs (AMD EPYC).", "HSE06 single point with band energies, 2 runs (16 atoms, bands at 2 k-points): 39 s (16 k-points) and 91 s (4×4×4 k-mesh) on 16 vCPUs (AMD EPYC).", "r²SCAN+SOC single point with band energies (16 atoms, 3×3×3 k-mesh, with a search for the band edges over many further k-points): 15 s on 16 vCPUs (AMD EPYC).", "HSE06+SOC single point (16 atoms, 16 k-points): 57 s on 32 vCPUs (AMD EPYC).", "HSE06+SOC single point with band energies (16 atoms, 16 k-points, bands at 2 k-points): 3.8 min on 32 vCPUs (AMD EPYC).", "r²SCAN single point, 2 runs (16 atoms): 9 s (3×3×3 k-mesh) and 18 s (5×5×5 k-mesh) on 4 vCPUs (AMD EPYC).", "r²SCAN single point with band energies (16 atoms, 4×4×4 k-mesh, bands at 32 k-points): 14 s on 16 vCPUs (AMD EPYC).", "r²SCAN single point with band energies, 2 runs (16 atoms, 4×4×4 k-mesh, bands at 2 k-points): 13 to 15 s each on 4 vCPUs (AMD EPYC).", "Together these used 3.5 vCPU-hours."]}}